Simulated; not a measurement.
{"formula": "Sr3Ag7In2", "space_group": "R-3m", "property": "electric field gradients and quadrupole couplings", "method": {"name": "r²SCAN", "program": "dft", "known_error": "In our tests on 74 crystals, 83 quadrupole couplings of various elements lay typically 10% from the measured ones, and within 25% four times in five, though small ones can be far off."}, "notes": ["The gradients are for atoms at rest. Vzz is the tensor's principal value of largest size. A coupling is the size of eQVzz/h, for the isotope's tabulated quadrupole moment Q (Stone, IAEA, INDC(NDS)-0833, 2021). A site's number counts its element's sites in the structure's order.", "Spin–orbit coupling is left out, which can move the gradients at and beside In. In our tests it moved some heavy elements' by next to nothing, and Bi's in Bi₂Se₃ by over half."], "caution": "Some of these results are doubtful; see the notes after them.", "values": {"sites": {"Sr1": {"Vzz_1e21_V_per_m2": 3.0, "asymmetry": 0.0, "isotope": "87Sr", "quadrupole_coupling_size_MHz": 22.2, "highest_NQR_line_MHz": 3.69}, "Sr2": {"Vzz_1e21_V_per_m2": -0.23, "asymmetry": 0.0, "isotope": "87Sr", "quadrupole_coupling_size_MHz": 1.71, "highest_NQR_line_MHz": 0.285}, "Ag1": {"Vzz_1e21_V_per_m2": -9.45, "asymmetry": 0.0}, "Ag2": {"Vzz_1e21_V_per_m2": -5.82, "asymmetry": 0.8}, "In": {"Vzz_1e21_V_per_m2": -5.09, "asymmetry": 0.0, "Vzz_axis": "along c", "isotope": "115In", "quadrupole_coupling_size_MHz": 95.0, "highest_NQR_line_MHz": 15.8}}}, "structure": {"cell": {"a": 5.911, "c": 28.219}, "sites": [["Sr", "3a", 0, 0, 0], ["Sr", "6c", 0, 0, 0.1422], ["Ag", "3b", 0, 0, 0.5], ["Ag", "18h", 0.167, 0.833, 0.2494], ["In", "6c", 0, 0, 0.3318]], "relaxed_in": "r²SCAN", "starting_structure": "a calculated one from the Alexandria database"}, "ground_state": {"method": "r²SCAN", "program": "dft", "energy_above_hull_meV_per_atom": 82, "magnetic_order": "none"}, "notes_on_the_results": {"notes": ["At In, a coarser mesh of k-points changes the gradient by 8%.", "By Löwdin's projections, In's p orbital along the axis of Vzz holds 0.90 electrons, and the two across it 0.77 each on average. These counts move charge from anions to cations, so they compare only between sites with like neighbours, and to about 0.03 electron. In our tests an imbalance of under 0.2 electron followed the gradient poorly.", "At Sr1, Sr2, Ag1 and Ag2, a coarser mesh of k-points may change the gradient by up to a quarter, or by 0.04 × 10²¹ V/m² where it is small."]}, "run_times": {"this_property": ["r²SCAN single point with electric field gradients (12 atoms, 864 k-points): 21 s on 16 vCPUs (AMD EPYC).", "r²SCAN single point with electric field gradients (12 atoms, 338 k-points): 27 s on 4 vCPUs (Intel Xeon).", "r²SCAN single point (12 atoms, 338 k-points): 46 s on 4 vCPUs (Intel Xeon).", "Together these used 10 vCPU-minutes."]}}